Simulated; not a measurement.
{"formula": "MgTi3V5O16", "space_group": "P1", "property": "orbital make-up of the electronic states", "method": {"name": "r²SCAN+U (U = 1.4 eV on Ti and 1 eV on V), with Löwdin's projections of the states", "program": "our DFT code", "known_error": "In our tests on eleven compounds of Cr to Ni, VASP's U, which acts on other orbitals than our DFT code's, gave the d states 1 to 9 points more of the valence edge, in one made the lowest empty state another band's, and moved the d states' centre up by up to 0.4 eV and the anion's p down by up to 0.6 in the five where those were compared, while another choice of orbitals often changes a share by 10 to 60% of itself."}, "notes": ["Our DFT code projects the states on free atoms' orbitals, made orthogonal by Löwdin's method, and our own script averages over energy, so counts and shares are approximate.", "A shell's centre is the mean energy of the middle 80% of its filled states, over all its element's atoms, and its marks are the means around their 10% and 90% points. Its count includes its share of the bonds, so a formally empty shell has one too.", "What a shell has below the lowest energy that is counted, as in the 2s bands of N, O and F, is left out, so its count can be short.", "Energies are from the valence-band top, and states are counted down to −12 eV. A shell may have gaps between its marks, so its centre is a mean and needn't be a level. Weight in a distant band can pull a mark far out, and the centre too.", "The U lowers the filled states of the shell that it acts on and raises the empty ones, so these figures depend on its size.", "The shares of the highest filled and the lowest empty state are means over any states that are degenerate with them. Those within 0.3 eV can differ, since a flatter band nearby can outweigh that state.", "The rest of the states lies in shells that aren't named, such as most elements' outer s, or in no orbital, as between the atoms. Most metals' empty p shells aren't projected on, so their neighbours' counts and shares take in part of that weight.", "The remaining notes are on the crystal's structure and ground state.", "In our tests on oxides, the gap in r²SCAN with a U missed measured ones by 0.5 eV on average, and was about as often too wide as too narrow.", "r²SCAN+U can choose the wrong magnetic order, or give one to a crystal that really has none."], "caution": "The crystal's structure or ground state is in some doubt; see the notes after the results.", "structure": {"cell": {"a": 5.85, "b": 5.882, "c": 9.174, "alpha": 89.85, "beta": 89.1, "gamma": 60.39}, "sites": [["Mg", "1a", -0.0027, 0.0032, -0.0005], ["Ti", "1a", 0.4995, 0.0009, 0.8099], ["Ti", "1a", 0.8734, 0.777, 0.3301], ["Ti", "1a", 1.0043, 0.5145, 0.822], ["V", "1a", 0.0183, 0.9961, 0.5898], ["V", "1a", 0.3388, 0.3288, 0.1046], ["V", "1a", 0.3489, 0.8341, 0.3129], ["V", "1a", 0.5198, 0.4937, 0.8095], ["V", "1a", 0.8123, 0.3128, 0.3348], ["O", "1a", 0.0004, 0.9849, 0.2106], ["O", "1a", 0.0084, 0.4711, 0.217], ["O", "1a", 0.1478, 0.1285, 0.4458], ["O", "1a", 0.1541, 0.6994, 0.4437], ["O", "1a", 0.1851, 0.1885, 0.9472], ["O", "1a", 0.1898, 0.629, 0.9464], ["O", "1a", 0.3302, 0.8355, 0.717], ["O", "1a", 0.3328, 0.3343, 0.7129], ["O", "1a", 0.5004, 0.4846, 0.2186], ["O", "1a", 0.497, 0.9854, 0.2152], ["O", "1a", 0.6256, 0.1868, 0.9471], ["O", "1a", 0.6674, 0.6519, 0.4254], ["O", "1a", 0.667, 0.67, 0.9213], ["O", "1a", 0.7165, 0.133, 0.4494], ["O", "1a", 0.8275, 0.329, 0.7163], ["O", "1a", 0.8417, 0.8357, 0.7156]], "relaxed_in": "r²SCAN+U (U = 1.4 eV on Ti and 1 eV on V)", "starting_structure": "a calculated one from the Alexandria database"}, "values": {"filled_shells": {"Ti 3d": {"electrons_per_atom": 1.9, "centre_eV": -5.11, "lower_mark_eV": -6.5, "upper_mark_eV": -3.0}, "V 3d": {"electrons_per_atom": 3.0, "centre_eV": -3.3, "lower_mark_eV": -6.2, "upper_mark_eV": -0.2}, "O 2p": {"electrons_per_atom": 4.9, "centre_eV": -4.37, "lower_mark_eV": -6.2, "upper_mark_eV": -2.6}}, "shares_within_0.3_eV_of_the_valence_band_top_percent": {"V 3d": 76, "O 2p": 19, "Ti 3d": 3, "the rest": 2}, "shares_within_0.3_eV_of_the_conduction_band_bottom_percent": {"V 3d": 70, "O 2p": 17, "Ti 3d": 11, "the rest": 2}, "shares_of_the_highest_filled_state_percent": {"V 3d": 76, "O 2p": 19, "Ti 3d": 3, "the rest": 2}, "shares_of_the_lowest_empty_state_percent": {"V 3d": 68, "Ti 3d": 17, "O 2p": 13, "the rest": 2}, "other_spins_edge_below_the_valence_band_top_eV": 2.08, "other_spins_edge_above_the_conduction_band_bottom_eV": 0.61, "top_and_bottom_have_opposite_spins": false}, "ground_state": {"method": "r²SCAN+U", "program": "our DFT code", "energy_above_hull_meV_per_atom": 73, "magnetic_order": "ferromagnetic"}, "notes_on_the_results": {"notes": ["The remaining notes are on the crystal's structure and ground state.", "The electrons with a U may settle in several states, and this is the lowest that a search found in this cell."]}, "run_times": {"this_property": ["Our DFT code, r²SCAN+U single point with density of states (25 atoms, 144 k-points, 726-point k-mesh for the density of states, spin-polarised): 7.9 min on 16 vCPUs (AMD EPYC)."]}}